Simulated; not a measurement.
{"step": "SiI2OC(CH3)(CHC(CH3)(O))* → SiIOC(CH3)(CHC(CH3)(O))* + I*", "face": "CoSi₂(111)", "about": "Part of a network of reactions for the thermal atomic layer deposition of CoSi2 on itself. The slab was cut from the crystal at rev-vdW-DF2's lattice (a = 5.349 Å), and is 10.7 Å thick, with its lowest 50% of atoms held and Si outermost. In rev-vdW-DF2 it had the lowest surface energy of 18 endings of 9 low-index faces that aren't polar, each in its smallest cell, at chemical potentials midway between those of the film's equilibria with its two neighbouring solids. In rev-vdW-DF2's tests of this slab with Cl, CO and an adatom, a finer k-mesh than the energies' moved an energy of adsorption by up to 0.02 eV (1.6%), a wider cell (where the site was the same) by 0.01 eV (1.2%), and more held layers by 0.09 eV (7.5%), where the percentages are of those energies' mean size.", "method": "Plane-wave PAW DFT in our DFT code. rev-vdW-DF2 made the structures and vibrations, from starts that learned potentials proposed, and r²SCAN+rVV10, optB88-vdW and RPBE are single points on those structures. optB88-vdW is close kin to rev-vdW-DF2, so their agreement shows little, and RPBE has no dispersion, so it binds large fragments too weakly. A star marks what is adsorbed. Each fragment is alone in its cell on a clean face, where a film that grows is crowded and rough. Energies are electronic, with no zero-point energy unless they say so. The slab is Co48Si96, with its lowest 72 atoms held, in a cell of 1.49 nm² by 27.5 Å, with a dipole correction. Its k-mesh is 2×2 shifted for structures and 3×3 shifted for energies, which are extrapolated from a Gaussian smearing of 0.2 eV. Each energy had a search for lower electronic states. rev-vdW-DF2's also tested for a magnet, and the other methods have spin only where it found one. Wavenumbers are with the slab held still, so by the reduced mass the stretch of a bond to one of its atoms is too low, by up to about half where that atom is much the lighter. Reactants and products are each at their lowest found, and apart, from runs that aren't among those timed here. Atoms count as bonded within 1.22 times the sum of their covalent radii plus 0.1 Å, and hollows of different stacking aren't told apart.", "search": "The learned potential PET-MAD began 18 scans and 40 guesses with the bonds half made, and refined the lowest, which it also tried at 24 other places. Another learned potential climbed from 32 copies of the lowest tops. DFT tried 4 of the lowest paths, and a lower one may exist. Moves between sites and conformers are taken to be faster than the step. One calculator jumped between all these structures, which is the likely cause of any warning on its trajectory's energy.", "known_errors": ["Against 15 barriers of small molecules on Ru, Rh, Ir and NiAl, derived from measurements (three are those of functionals that match molecular beams, one of them RPBE), the mean absolute error was 0.41 eV (46% of the mean size) in rev-vdW-DF2, 0.50 (55%) in r²SCAN+rVV10, 0.35 (39%) in optB88-vdW and 0.16 (18%) in RPBE. On average rev-vdW-DF2 put the 7 from the gas 0.56 eV (77%) too low, the 5 splittings on the surface 0.29 eV (31%) too low and the 3 recombinations 0.28 eV (22%) too high. In rev-vdW-DF2, 29 differences between them of over 0.2 eV (0.87 on average) were 58% off, and 86% had the right sign. So rev-vdW-DF2 missed our pass mark (0.2 eV and 25%, with differences under 50% off and 85% right in sign). RPBE met it. Trends between faces are barely tested. No measured case had a halogen, a precursor or a large ligand, or was on Mo or a silicide.", "A random 162 steps were searched again on PET-MAD alone, about three times as hard and from another seed. In rev-vdW-DF2 its top was over 0.1 eV lower (about 14% of a typical barrier) in 24, and that much higher in 11. Only 10 of the lower ones were converged saddles that lead to the products, and those were at most 0.5 eV lower.", "As a test of the program alone, VASP made r²SCAN+rVV10 single points on the same structures for 1099 steps of smaller fragments without spin. Its barriers differed from our DFT code's by a mean 0.004 eV (0.6% of their mean size), and by at most 0.03."], "outcome": "The top is a saddle that was converged on DFT's forces, with a negative curvature along its mode. DFT relaxations from its two sides gave the structures before and after it. Those could stop at 0.05 eV/Å, so either may be a shelf and no true minimum.", "top_above_the_reactants_eV": {"rev-vdW-DF2": 0.04, "r²SCAN+rVV10": 0.0, "optB88-vdW": 0.05, "RPBE": 0.09, "range": "0.09 eV, of values near zero (0.05 eV without RPBE)"}, "reaction_energy_eV": {"rev-vdW-DF2": -0.28, "r²SCAN+rVV10": -0.35, "optB88-vdW": -0.25, "RPBE": -0.27, "range": "0.10 eV, 35% of their mean size (0.10 eV without RPBE)", "signs": "agree"}, "rates": {"about": "By transition-state theory, at kT/h over the highest in free energy of the top and the two sides, with no tunnelling, diffusion or count of equivalent paths. Where two fragments meet, a constant is per site, and is to be multiplied by both coverages. The adsorbate's atoms vibrate harmonically on a rigid slab, with imaginary modes and those under 50 cm⁻¹ raised to that, which understates the entropy of what is loosely bound.", "°C": [200, 300, 400], "forward": {"rev-vdW-DF2_zero_point_change_to_the_top_eV": 0.0, "rev-vdW-DF2_prefactor_over_the_top_at_300_°C_per_s": "1.7e+12", "log10_rate_constant_per_s": {"rev-vdW-DF2": [11.9, 12.0, 12.0], "r²SCAN+rVV10": [12.2, 12.2, 12.2], "optB88-vdW": [11.8, 11.9, 11.9], "RPBE": [11.3, 11.5, 11.6], "range": [0.9, 0.7, 0.6], "range_without_RPBE": [0.4, 0.3, 0.3]}}, "backward": {"rev-vdW-DF2_zero_point_change_to_the_top_eV": 0.0, "rev-vdW-DF2_prefactor_over_the_top_at_300_°C_per_s": "1.3e+12", "log10_rate_constant_per_s": {"rev-vdW-DF2": [8.8, 9.4, 9.8], "r²SCAN+rVV10": [8.4, 9.1, 9.5], "optB88-vdW": [9.0, 9.5, 9.9], "RPBE": [8.4, 9.0, 9.5], "range": [0.6, 0.5, 0.4], "range_without_RPBE": [0.6, 0.4, 0.4]}}}, "in_rev-vdW-DF2": {"apart": {"SiI2OC(CH3)(CHC(CH3)(O))*": "O to 1 Si; C to 1 Co; C to 1 Si; Si to 1 Co and 3 Si; I to 1 Si (×2)", "SiIOC(CH3)(CHC(CH3)(O))*": "O to 1 Si; C to 1 Co; C to 1 Si; Si to 1 Co and 2 Si", "I*": "I to 1 Co and 1 Si"}, "along_the_path": {"before": {"eV_against_the_top_on_the_structures_mesh": -0.03, "parting_Si15–I17_Å": 2.6, "bonded": "O to 1 Si; C to 1 Co; C to 1 Si; Si to 1 Co and 3 Si; I to 1 Si (×2)"}, "top": {"eV_against_the_top_on_the_structures_mesh": 0.0, "parting_Si15–I17_Å": 2.83, "bonded": "O to 1 Si; C to 1 Co; C to 1 Si; Si to 1 Co and 3 Si; I to 1 Si"}, "after": {"eV_against_the_top_on_the_structures_mesh": -0.34, "parting_Si15–I17_Å": 3.83, "bonded": "O to 1 Si; C to 1 Co; C to 1 Si; Si to 1 Co and 2 Si; I to 1 Co and 1 Si"}}, "at_the_top": {"bonds_to_the_slab_Å": {"O6–Si(s)": [1.73], "C7–Co(s)": [2.25], "C9–Si(s)": [1.95], "Si15–Co(s)": [2.2], "Si15–Si(s)": [2.77, 2.88, 2.92], "I17–Si(s)": [2.77]}, "own_bonds_Å": {"C1–C5": 1.49, "C5–O6": 1.37, "C5–C7": 1.4, "C7–C9": 1.52, "C9–C10": 1.51, "C9–O14": 1.45, "O14–Si15": 1.66, "Si15–I16": 2.49, "Si15–I17": 2.83}, "bader_charge_e": -1.37, "bader_charges_e": {"C1": 0.02, "C5": 0.5, "O6": -1.31, "C7": -0.13, "C9": -0.1, "C10": 0.04, "O14": -1.3, "Si15": 1.51, "I16": -0.44, "I17": -0.34}, "work_function_eV": {"clean": 5.15, "with_it": 4.76}, "d_band_centre_of_the_bonded_atoms_when_clean_eV": -1.25, "largest_move_of_a_slab_atom_Å": 0.29, "wavenumbers_cm-1": "17i 34 40 58 73 91 103 110 141 169 192 201 217 228 247 268 283 344 367 400 421 451 518 588 639 767 811 871 894 922 976 1002 1034 1069 1133 1175 1296 1343 1351 1385 1402 1413 1428 1467 2909 2934 2957 3003 3019 3030 3034", "structure_Å": "C1 0.00 0.00 2.56; H2 -0.93 -0.58 2.65; H3 0.35 0.27 3.58; H4 -0.20 0.95 2.04; C5 1.11 -0.76 1.92; O6 2.26 -0.03 1.77; C7 1.05 -2.15 1.78; H8 0.08 -2.57 2.06; C9 2.15 -3.19 1.93; C10 3.38 -2.76 2.69; H11 3.09 -2.50 3.73; H12 4.11 -3.58 2.72; H13 3.85 -1.88 2.23; O14 1.54 -4.31 2.64; Si15 1.13 -5.64 1.73; I16 -0.58 -6.71 3.20; I17 3.25 -7.33 2.54; Si(s) 2.32 0.29 0.08; Co(s) 1.02 -1.65 -0.41; Si(s) 2.31 -3.59 0.03; Co(s) 1.12 -5.51 -0.46; Si(s) -1.15 -5.47 -0.02; Si(s) 2.24 -7.45 -0.04"}}, "notes": ["Whatever has over nine atoms other than H is in a wider cell than the rest. Each energy is taken against its own cell's clean slab."], "run_times": ["a search for a fragment's poses with the learned potential PET-MAD (161 atoms): 2,089 s on 16 vCPUs (Intel Xeon).", "a search for a step's saddles with the learned potential PET-MAD (161 atoms): 1,903 s on 16 vCPUs (Intel Xeon).", "rev-vdW-DF2 search for a saddle and its ends in our DFT code, with the learned potential PET-MAD choosing the steps, 2 runs (161 atoms): 929 to 1,711 s each on 16 vCPUs (AMD EPYC, Intel Xeon).", "rev-vdW-DF2 relaxation of a slab in our DFT code (144 atoms): 66 s on 16 vCPUs (AMD EPYC).", "rev-vdW-DF2 single point on a slab in our DFT code, with a search for lower electronic states, 2 runs (144 atoms): 46 to 663 s each on 16 vCPUs (AMD EPYC).", "r²SCAN+rVV10 single point on a slab in our DFT code, with a search for lower electronic states, 2 runs (144 to 161 atoms): 300 to 345 s each on 16 vCPUs (AMD EPYC).", "optB88-vdW single point on a slab in our DFT code, with a search for lower electronic states, 2 runs (144 to 161 atoms): 118 to 133 s each on 16 vCPUs (AMD EPYC, Intel Xeon).", "RPBE single point on a slab in our DFT code, with a search for lower electronic states, 2 runs (144 to 161 atoms): 72 to 107 s each on 16 vCPUs (AMD EPYC).", "searches for saddles and their ends with a learned potential, and not DFT (161 atoms): 22 s on one shared H100.", "a run of our DFT code that needed more memory (161 atoms): 1,249 s on 16 vCPUs (Intel Xeon).", "rev-vdW-DF2 single point on a slab in our DFT code, with a search for lower electronic states (161 atoms): 383 s on 32 vCPUs (AMD EPYC).", "rev-vdW-DF2 force constants of an adsorbate by finite differences in our DFT code, 3 runs (161 atoms): 725 to 1,254 s each on 16 vCPUs (AMD EPYC, Intel Xeon)."]}